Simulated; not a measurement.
{"formula": "NaAgPbBr4", "space_group": "Imma", "property": "lattice thermal conductivity", "of": {"temperature_K": 300}, "method": {"name": "the phonons' Boltzmann equation with three-phonon, four-phonon and isotope scattering, and wave-like tunnelling between branches, on forces from r²SCAN+rVV10", "program": "The DFT code, phono3py 4.13 and FourPhonon 1.3, with our own scripts for the force constants", "known_error": "In our tests near 300 K, some in PBEsol, crystals that were too anharmonic for this method or had imaginary modes came out at 0.3 to 4 times the measured value."}, "notes": ["The crystal is taken as perfectly ordered, and any mixing of its elements on one kind of site, as in a solid solution, would usually lower the conductivity, and greatly if their masses differ widely.", "An element's sites are numbered in the order in which the structure lists them.", "Wavevectors q are in the reciprocal axes of the conventional cell.", "The vibrations are calculated without spin–orbit coupling, which can shift them with such heavy atoms.", "The remaining notes are on the crystal's structure and ground state.", "r²SCAN+rVV10 puts Cu's and Ag's filled d levels too high, so such a compound's gap is typically 1 to 2 eV too narrow, and can close.", "With spin–orbit coupling a gap in r²SCAN+rVV10 is usually too narrow, so it needn't be nearer the real one than the gap without."], "caution": "Some of these results are doubtful; see the notes after them.", "structure": {"cell": {"a": 8.383, "b": 8.813, "c": 11.844}, "sites": [["Na", "4c", 0.25, 0.25, 0.25], ["Ag", "4e", 0, 0.25, 0.6526], ["Pb", "4a", 0, 0, 0], ["Br", "8h", 0, 0.0207, 0.2532], ["Br", "8i", 0.2496, 0.25, -0.0004]], "relaxed_in": "r²SCAN+rVV10", "starting_structure": "a calculated one from the Alexandria database"}, "values": {"conductivity_W_per_m_K": null}, "ground_state": {"method": "r²SCAN+rVV10", "program": "dft", "energy_above_hull_meV_per_atom": 42, "magnetic_order": "none"}, "notes_on_the_results": {"notes": ["The conductivity isn't settled, since in displacements as large as thermal motion's at 300 K the cubic forces are 34.6% of the harmonic ones, and we trust force constants of the lattice at rest only up to 30%. The fitted force constants give no imaginary phonon.", "Its phonons' widths are on average 13.0% of their frequencies, where we trust this perturbation theory only up to 8%. Without four-phonon scattering, whose calculated rates are unsure once they are so high, the mean width would be 8.5%. The solution itself came to 0.33 W/(m K), as a mean over directions. That and the figures below may be far off, and count as no values. In our tests, crystals that were too anharmonic mostly came out at 0.4 to 0.9 times their measured conductivities, but CuI at 4 times. The force constants were fitted to the forces in 100 randomly displaced supercells, with Born charges found by perturbation theory with r²SCAN.", "By direction, the solution came to 0.31 W/(m K) along a, 0.40 along b and 0.27 along c.", "The heat capacity is 1.30 MJ/(m³ K). In displacements as large as classical thermal motion's, the cubic forces are 35% of the harmonic ones. The strongest bonds set that figure, which says little of a loosely held atom. Over all the modes, most of which carry little heat, the phonons' widths are on average 13.0% of their frequencies, and would be 8.5% without four-phonon scattering. Four-phonon collisions make 41% of the scattering of those that carry the heat.", "Half of the heat is carried by phonons below 20 cm⁻¹, and nine tenths below 90, in a spectrum that reaches 195. Half is carried by free paths of over 2.0 nm, in modes that hold 2.3% of the heat capacity. Half is carried by phonons that are faster than 0.89 km/s, and half by those that live longer than 2.7 ps. These medians follow whichever modes still carry the heat, so more scattering can raise them.", "By frequency, in steps of 20 cm⁻¹ from zero, the shares of the heat are 50, 19, 10, 6, 7, 2 and 2%, with 4% above 140. By branch, counted from the lowest at each wavevector, the first 6 carry 14, 23, 13, 6, 4 and 3%, and the other 36 together 38%.", "These are the 8 modes with the largest shares of the heat on this mesh of 630 wavevectors, each with its number of equivalent wavevectors, its frequency, speed and lifetime, and their joint share: branch 3 at q = (0, 0, 1/5), ×2, 12 cm⁻¹, 2.1 km/s, 17 ps, 2.8%; branch 3 at q = (0, 1/7, 0), ×2, 16 cm⁻¹, 2.7 km/s, 8.8 ps, 2.3%; branch 2 at q = (0, 0, 1/5), ×2, 6 cm⁻¹, 1.0 km/s, 58 ps, 2.3%; branch 2 at q = (0, 1/7, 0), ×2, 6 cm⁻¹, 1.1 km/s, 52 ps, 2.2%; branch 4 at q = (1/9, 1/7, 0), ×4, 18 cm⁻¹, 2.4 km/s, 5.7 ps, 1.8%; branch 3 at q = (1/9, 0, 0), ×2, 11 cm⁻¹, 2.3 km/s, 13 ps, 1.8%; branch 3 at q = (1/9, 0, 1/5), ×4, 16 cm⁻¹, 2.1 km/s, 6.6 ps, 1.7%; branch 2 at q = (1/9, 0, 0), ×2, 4 cm⁻¹, 0.96 km/s, 68 ps, 1.6%. The modes nearest Γ also stand for the longer waves that the mesh misses, so their shares, and those of the lowest frequencies, depend on the mesh. The four-phonon rates are sampled at random, so the lifetime and share of a mode that is scattered mostly that way can be far off.", "It would be 44% higher without four-phonon scattering, the same with one isotope of each element, and the same by relaxation times, which treat every collision as resisting the flow. Tunnelling between modes gives 48% of it, or 0.16 W/(m K), which is left out of the shares of the heat above. Our own correction for the longest sound waves, which phono3py's mesh samples poorly, gives 6% of the conductivity. In grains of 100 nm, whose walls scatter every phonon, it is 0.31 W/(m K), or 94% as much. That includes 0.16 W/(m K) of tunnelling, which was calculated again with the walls' scattering added to the modes' widths. Of the heat in those grains, tunnelling aside, half is carried below 23 cm⁻¹ and nine tenths below 92, and the lowest three branches carry 45%. With tunnelling, the conductivity within such a grain is 0.30 W/(m K) along a, 0.38 along b and 0.25 along c. Tunnelling isn't calculated again for the mean values without four-phonon scattering and with one isotope of each element, but is held at 0.16 W/(m K).", "By the fitted force constants, the lowest optical mode at Γ is 16 cm⁻¹, with 52% of its kinetic energy on Pb and 45% on Br (35% on Br2); and the lowest mode of the waves that double the cell, at q = (1/2, 0, 1/2), is 11 cm⁻¹, with 51% of its kinetic energy on Pb and 47% on Br (24% on Br2 and 23% on Br1). Under 40 cm⁻¹ the fit can be off by tens of cm⁻¹, and can hide a weak instability. A mode can be low because its atoms are heavy, so these shares needn't show which atom is held most loosely.", "At 300 K its phonons are strongly damped. Heat then also shifts their frequencies, which is left out, and can change the value by a third or more.", "A separate calculation of its harmonic spectrum, by frozen waves, found no imaginary mode at its own wavevectors."]}, "run_times": {"this_property": ["Drawing of randomly displaced supercells: 1 s on 4 vCPUs (AMD EPYC).", "r²SCAN+rVV10 single point, 96 runs: from 6 s (42 atoms, 4 k-points) to 35 s (70 atoms, 4 k-points) on 16 vCPUs (Intel Xeon), summing to 24 min.", "r²SCAN+rVV10 single point, 8 runs (42 atoms, 2 k-points): 20 to 34 s each on 4 vCPUs (Intel Xeon), summing to 3.5 min.", "r²SCAN DFPT permittivity and Born charges with their ground state (14 atoms, 3×3×3 k-mesh, further k-points of its own for the field's response): 25 s on 16 vCPUs (Intel Xeon).", "phono3py and FourPhonon, phonon Boltzmann transport with three-phonon scattering and randomly sampled four-phonon processes, after a fit of force constants to given forces (14 atoms, 630 three-phonon q-points): 3.7 min on 16 vCPUs (AMD EPYC).", "Together these used 7.9 vCPU-hours."]}}